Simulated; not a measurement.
{"material": "amorphous Al₀.₈Ta₀.₂O₁.₄₆N₀.₁₆ on GaN", "family": "amorphous insulators on GaN and silicon carbide", "design": {"channel": "GaN", "host": "Al", "guest": "Ta", "share": 0.2, "nitrogen": 0.1}, "what": "one cell of amorphous Al₀.₈Ta₀.₂O₁.₄₆N₀.₁₆", "formula": "Al36Ta9N7O66", "method": "Quenched from the melt with the learned potential PET-MAD, which also gave the vibrations, and relaxed with its cell in r²SCAN (our DFT code). The gap with vibrations is from one snapshot, so its difference from the gap at rest is noisy. A gap is at Γ. It passes over one filled level for every 20 anions, and up to as many empty ones that are spread over fewer than ten atoms. The optical permittivity is from r²SCAN in VASP.", "check_against_measurements": {"summary": "Barriers for holes were compared with 18 photoemission values from three groups, mostly of simple oxides on GaN. A change of insulator within one group's values was 0.63 eV off, against 1.03 eV for predicting no change, but among the metal oxides alone it was hardly better than predicting no change. Barriers for electrons failed the same check (1.6 eV off, no better than no change), and oxynitrides, the interface's own dipole and the other properties are unchecked.", "properties": {"barrier for holes": {"bar": "missed, with an error in a change of 0.63 eV, where 0.5 was allowed and predicting no change gives 1.03", "least_change_taken_as_resolved": "0.65 eV"}}, "failed": {"barrier for electrons": "an error in a change of 1.63 eV, against a bar of 0.50 and 1.60 for predicting no change"}}, "known_limit": "Against 12 measured cases on GaN and SiC, ten of this method's conduction edges were within about 0.8 eV, as often high as low. MgO's was about 3 eV too low, and that of an oxide of Al and Ti 1.5 eV too high. So a change in the barrier for electrons between insulators was no better than predicting none.", "caveats": ["By our own rule, a cell is partly crystallised if its cations' strongest Bragg peak is over half a perfect crystal's. Glassy ones have 0.15 to 0.4 of it, and some lie between.", "The hybrid's gaps of these glasses can miss those of real films by about 2 eV either way. Silica's is 9.9 eV against a measured 8.9 (Afanas'ev and Stesmans, 2000), and MgO's barriers on GaN are 2.3 eV for holes and 0.1 for electrons, against a measured 1.2 and 2.8 (Supardan and colleagues, 2019)."], "quench_ps": 13.8, "partly_crystallised": false, "gap_ev": {"r2scan": 4.299, "hse06": 5.281, "dielectric_dependent_pbe0": 6.703, "dielectric_dependent_pbe0_with_vibrations": 6.552}, "cations": {"Al": {"anions_around": 4.306, "median_bond_angstrom": 1.805}, "Ta": {"anions_around": 5.778, "median_bond_angstrom": 1.978}}, "largest_force_left_ev_angstrom": 0.031, "structure_from_learned_potential": {"lattice_angstrom": [[11.449, 0.0, 0.0], [0.0, 11.449, 0.0], [0.0, 0.0, 11.449]], "sites_fractional": [["O", 0.1133, 0.5855, 0.2333], ["Al", 0.64, 0.7518, 0.8979], ["O", 0.4058, 0.4062, 0.4096], ["O", 0.174, 0.474, 0.4752], ["O", 0.7744, 0.0789, 0.9897], ["N", 0.2035, 0.3297, 0.0351], ["Al", 0.1039, 0.8848, 0.9417], ["Al", 0.3081, 0.2191, 0.9806], ["Ta", 0.3054, 0.4562, 0.0303], ["O", 0.9842, 0.9618, 0.6796], ["O", 0.5343, 0.3614, 0.7683], ["Al", 0.4252, 0.7372, 0.0672], ["Al", 0.5594, 0.3287, 0.9195], ["O", 0.1975, 0.7849, 0.279], ["Al", 0.3751, 0.6825, 0.5706], ["Al", 0.415, 0.4521, 0.7285], ["Al", 0.7565, 0.131, 0.8408], ["Al", 0.6435, 0.5391, 0.0678], ["Al", 0.1778, 0.2931, 0.7269], ["O", 0.8266, 0.0424, 0.5052], ["O", 0.3995, 0.8671, 0.1556], ["O", 0.0669, 0.3356, 0.8377], ["Al", 0.3465, 0.0583, 0.344], ["O", 0.9676, 0.9503, 0.9324], ["Al", 0.8783, 0.6581, 0.9937], ["O", 0.611, 0.9065, 0.0022], ["O", 0.321, 0.4701, 0.1947], ["Al", 0.5636, 0.1233, 0.2994], ["Al", 0.2864, 0.3702, 0.4942], ["O", 0.3669, 0.518, 0.8617], ["O", 0.4592, 0.5545, 0.6152], ["O", 0.9799, 0.8801, 0.2989], ["Ta", 0.4508, 0.5156, 0.2903], ["O", 0.4232, 0.3289, 0.9944], ["Al", 0.9305, 0.6101, 0.4708], ["Al", 0.2641, 0.0713, 0.7677], ["O", 0.638, 0.7005, 0.5192], ["O", 0.1163, 0.7494, 0.8775], ["O", 0.2848, 0.656, 0.0583], ["O", 0.1571, 0.0011, 0.8507], ["Al", 0.9453, 0.302, 0.7482], ["Al", 0.4181, 0.964, 0.5327], ["N", 0.3344, 0.6561, 0.4167], ["O", 0.9712, 0.477, 0.3959], ["O", 0.6893, 0.1937, 0.3605], ["N", 0.2997, 0.7098, 0.7086], ["N", 0.984, 0.7201, 0.106], ["O", 0.3129, 0.0812, 0.4956], ["O", 0.4456, 0.676, 0.223], ["Al", 0.1705, 0.1238, 0.5169], ["Ta", 0.6555, 0.1223, 0.5222], ["O", 0.1757, 0.2642, 0.456], ["O", 0.563, 0.8119, 0.7762], ["O", 0.5983, 0.5494, 0.3826], ["O", 0.6493, 0.9664, 0.6136], ["O", 0.2971, 0.3721, 0.6536], ["N", 0.5333, 0.0469, 0.4439], ["O", 0.0612, 0.6955, 0.4708], ["Ta", 0.8244, 0.945, 0.6513], ["Al", 0.9386, 0.0836, 0.4027], ["Ta", 0.9047, 0.5082, 0.2123], ["O", 0.6881, 0.4683, 0.6173], ["Ta", 0.8056, 0.5432, 0.7454], ["O", 0.9167, 0.1622, 0.8061], ["O", 0.283, 0.2131, 0.8271], ["Al", 0.829, 0.2404, 0.3066], ["O", 0.9822, 0.4432, 0.0844], ["O", 0.6108, 0.0456, 0.1742], ["O", 0.3653, 0.9053, 0.392], ["O", 0.8927, 0.5848, 0.6149], ["O", 0.3723, 0.7906, 0.912], ["O", 0.8099, 0.3715, 0.7604], ["O", 0.5621, 0.6729, 0.0139], ["O", 0.9079, 0.567, 0.8726], ["O", 0.7135, 0.1779, 0.6972], ["Al", 0.0096, 0.0385, 0.8086], ["Al", 0.6579, 0.3263, 0.6753], ["Al", 0.0394, 0.3547, 0.4729], ["Al", 0.593, 0.5512, 0.5377], ["N", 0.8434, 0.6577, 0.3445], ["O", 0.1601, 0.1413, 0.6691], ["Al", 0.2905, 0.9704, 0.1135], ["Al", 0.6234, 0.0664, 0.0196], ["O", 0.081, 0.0274, 0.4356], ["Al", 0.0774, 0.4091, 0.9718], ["O", 0.1667, 0.5296, 0.9369], ["Al", 0.648, 0.8943, 0.157], ["O", 0.7865, 0.7933, 0.645], ["O", 0.2261, 0.0207, 0.249], ["O", 0.9338, 0.2439, 0.4308], ["Al", 0.1249, 0.9248, 0.3176], ["Ta", 0.8785, 0.7814, 0.2211], ["O", 0.1753, 0.8716, 0.0735], ["Al", 0.1477, 0.7162, 0.1366], ["O", 0.3671, 0.9767, 0.7038], ["N", 0.7887, 0.5946, 0.1175], ["Ta", 0.257, 0.6685, 0.8634], ["O", 0.3344, 0.0768, 0.0179], ["O", 0.8891, 0.109, 0.2633], ["O", 0.6679, 0.798, 0.2722], ["O", 0.4608, 0.8185, 0.5854], ["Al", 0.3601, 0.7829, 0.3014], ["O", 0.5526, 0.4723, 0.1737], ["O", 0.8179, 0.3772, 0.2432], ["O", 0.6814, 0.6284, 0.7996], ["Al", 0.6216, 0.8115, 0.6286], ["O", 0.4227, 0.1578, 0.2628], ["Al", 0.8185, 0.9283, 0.9666], ["Al", 0.4091, 0.832, 0.7572], ["O", 0.7925, 0.7751, 0.9329], ["O", 0.6561, 0.4313, 0.9647], ["O", 0.5833, 0.2653, 0.5535], ["Ta", 0.1707, 0.6136, 0.3865], ["O", 0.0384, 0.3331, 0.6292], ["O", 0.8016, 0.8945, 0.1246], ["O", 0.6035, 0.1789, 0.9151], ["O", 0.7757, 0.9761, 0.8069], ["Al", 0.685, 0.6817, 0.3694]]}, "structure_after_r2scan": {"lattice_angstrom": [[11.834, -0.026, 0.3], [-0.026, 11.469, 0.146], [0.3, 0.146, 11.097]], "sites_fractional": [["O", 0.1234, 0.5944, 0.2318], ["Al", 0.6487, 0.7586, 0.899], ["O", 0.4067, 0.4066, 0.417], ["O", 0.1722, 0.4708, 0.4618], ["O", 0.7677, 0.0908, 0.9705], ["N", 0.1969, 0.3286, 0.0528], ["Al", 0.0957, 0.8852, 0.9352], ["Al", 0.3009, 0.2273, 0.9858], ["Ta", 0.2937, 0.4606, 0.0447], ["O", 0.995, 0.9476, 0.6625], ["O", 0.508, 0.3515, 0.7749], ["Al", 0.4264, 0.7379, 0.0632], ["Al", 0.5423, 0.3262, 0.9308], ["O", 0.1971, 0.7917, 0.2845], ["Al", 0.3817, 0.6847, 0.5705], ["Al", 0.4005, 0.4482, 0.7306], ["Al", 0.7866, 0.1344, 0.8173], ["Al", 0.638, 0.5399, 0.0571], ["Al", 0.175, 0.2879, 0.7299], ["O", 0.8348, 0.0438, 0.496], ["O", 0.387, 0.8675, 0.145], ["O", 0.0689, 0.3305, 0.8487], ["Al", 0.3436, 0.0562, 0.3357], ["O", 0.9727, 0.9616, 0.9155], ["Al", 0.8758, 0.6638, 0.9905], ["O", 0.6226, 0.9057, 0.0025], ["O", 0.3212, 0.4774, 0.2099], ["Al", 0.5658, 0.12, 0.3004], ["Al", 0.28, 0.3702, 0.491], ["O", 0.3541, 0.5182, 0.8659], ["O", 0.4577, 0.5538, 0.6197], ["O", 0.9842, 0.8844, 0.2993], ["Ta", 0.4513, 0.5212, 0.2962], ["O", 0.4071, 0.3377, 0.0065], ["Al", 0.928, 0.6026, 0.4712], ["Al", 0.296, 0.0604, 0.82], ["O", 0.6408, 0.6942, 0.5264], ["O", 0.1169, 0.7456, 0.8857], ["O", 0.2858, 0.6588, 0.0614], ["O", 0.1671, 0.9873, 0.8373], ["Al", 0.9562, 0.3084, 0.752], ["Al", 0.4178, 0.9657, 0.5338], ["N", 0.3306, 0.6595, 0.42], ["O", 0.9703, 0.4754, 0.3914], ["O", 0.6936, 0.1858, 0.3574], ["N", 0.3054, 0.7154, 0.7111], ["N", 0.9787, 0.7188, 0.1072], ["O", 0.3081, 0.0746, 0.4948], ["O", 0.4486, 0.6829, 0.2222], ["Al", 0.1706, 0.1217, 0.5203], ["Ta", 0.6558, 0.1153, 0.5227], ["O", 0.1778, 0.262, 0.4537], ["O", 0.5689, 0.8104, 0.7768], ["O", 0.5953, 0.5511, 0.387], ["O", 0.6649, 0.9641, 0.6134], ["O", 0.2879, 0.3759, 0.6538], ["N", 0.5386, 0.0415, 0.4492], ["O", 0.054, 0.6876, 0.4759], ["Ta", 0.8413, 0.9371, 0.6369], ["Al", 0.9496, 0.0939, 0.3956], ["Ta", 0.883, 0.5099, 0.2144], ["O", 0.6764, 0.453, 0.632], ["Ta", 0.7997, 0.5271, 0.7599], ["O", 0.9319, 0.1575, 0.7759], ["O", 0.2777, 0.2148, 0.8279], ["Al", 0.8312, 0.2426, 0.3079], ["O", 0.9763, 0.4402, 0.0973], ["O", 0.6197, 0.0412, 0.1763], ["O", 0.3737, 0.9081, 0.3863], ["O", 0.8776, 0.5662, 0.6159], ["O", 0.373, 0.7924, 0.9118], ["O", 0.8235, 0.3613, 0.7874], ["O", 0.5613, 0.6751, 0.0107], ["O", 0.9062, 0.5707, 0.8708], ["O", 0.7049, 0.1855, 0.7008], ["Al", 0.0397, 0.0445, 0.7718], ["Al", 0.6238, 0.3136, 0.6755], ["Al", 0.0428, 0.3567, 0.468], ["Al", 0.5945, 0.5467, 0.5494], ["N", 0.8423, 0.6553, 0.3448], ["O", 0.1393, 0.1421, 0.6743], ["Al", 0.2824, 0.9636, 0.1011], ["Al", 0.6235, 0.0672, 0.0154], ["O", 0.0839, 0.0338, 0.4303], ["Al", 0.077, 0.4041, 0.9855], ["O", 0.1609, 0.5313, 0.9554], ["Al", 0.6658, 0.8972, 0.1563], ["O", 0.7942, 0.789, 0.6265], ["O", 0.2292, 0.0233, 0.2405], ["O", 0.9383, 0.2482, 0.4293], ["Al", 0.1248, 0.9288, 0.315], ["Ta", 0.8826, 0.7908, 0.225], ["O", 0.1638, 0.8744, 0.0718], ["Al", 0.1433, 0.7199, 0.1337], ["O", 0.3834, 0.9811, 0.7155], ["N", 0.7789, 0.5884, 0.109], ["Ta", 0.2567, 0.6707, 0.8689], ["O", 0.3179, 0.0707, 0.9892], ["O", 0.9021, 0.1219, 0.254], ["O", 0.6838, 0.798, 0.2729], ["O", 0.4682, 0.8208, 0.5846], ["Al", 0.357, 0.7861, 0.2993], ["O", 0.5481, 0.4746, 0.1725], ["O", 0.7974, 0.3813, 0.2575], ["O", 0.6891, 0.6306, 0.809], ["Al", 0.6315, 0.8125, 0.6263], ["O", 0.4314, 0.1531, 0.2582], ["Al", 0.8274, 0.9379, 0.9539], ["Al", 0.4201, 0.8306, 0.7558], ["O", 0.7973, 0.7833, 0.9304], ["O", 0.6429, 0.4302, 0.9526], ["O", 0.5665, 0.2486, 0.5543], ["Ta", 0.1707, 0.6194, 0.3869], ["O", 0.0464, 0.3467, 0.6292], ["O", 0.8143, 0.9059, 0.1197], ["O", 0.5573, 0.1769, 0.9447], ["O", 0.7898, 0.9777, 0.7939], ["Al", 0.6876, 0.6776, 0.3714]]}, "run_times": ["r²SCAN and HSE06 on the channel's crystal in our DFT code (4 atoms): 11 s on 16 vCPUs (Intel Xeon).", "melt, quench and vibrations of the glass with PET-MAD, 6 runs (118 atoms): 2,438 to 2,693 s each on 4 vCPUs (AMD EPYC).", "r²SCAN relaxation of the glass in our DFT code, 6 runs (118 atoms): 90 to 582 s each on 16 vCPUs (AMD EPYC, Intel Xeon).", "levels of the glass in our DFT code, once with HSE06 and twice with dielectric-dependent PBE0, 6 runs (118 atoms): 166 to 440 s each on 16 vCPUs (AMD EPYC, Intel Xeon).", "melt and quench of the insulator on the channel with PET-MAD, 10 runs (297 atoms): 1,401 to 1,637 s each on 16 vCPUs (AMD EPYC).", "r²SCAN relaxation of the stack in our DFT code, 10 runs (387 atoms): 356 to 1,116 s each on 16 vCPUs (AMD EPYC, Intel Xeon)."]}